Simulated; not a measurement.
{"formula": "CsYBe2Cl8", "space_group": "R-3", "property": "Bader charges", "method": {"name": "r²SCAN+rVV10, with Bader's analysis of the density", "program": "our DFT code", "known_error": "In our tests on over 100 crystals, our DFT code's and VASP's mean charges of an element differed by 0.01 e in the median, and by about 0.3 e at most, in perchlorates, where our DFT code's match a calculation with all the electrons."}, "notes": ["A Bader charge is not an oxidation state: in a salt it's usually smaller, and in an alloy it also counts how the atoms share the space.", "Our own script averages the atoms' charges, and gives any maximum of the density on a bond between two like atoms of a non-metal or metalloid to those atoms.", "The remaining notes are on the crystal's structure and ground state.", "The gap of a halide in r²SCAN+rVV10 is typically 25 to 35% too narrow, by our tests."], "caution": "The crystal's structure or ground state is in some doubt; see the notes after the results.", "values": {"mean_charges_e": {"Cs": 0.89, "Y": 2.21, "Be": 1.73, "Cl": -0.82}, "mean_basin_volumes_Å3": {"Cs": 36.0, "Y": 14.1, "Be": 1.8, "Cl": 31.0}}, "structure": {"cell": {"a": 6.188, "c": 27.311}, "sites": [["Cs", "3a", 0, 0, 0], ["Y", "3b", 0, 0, 0.5], ["Be", "6c", 0, 0, 0.2502], ["Cl", "6c", 0, 0, 0.3209], ["Cl", "18f", -0.0051, 0.3102, 0.2231]], "relaxed_in": "r²SCAN+rVV10", "starting_structure": "a calculated one from the Alexandria database"}, "ground_state": {"method": "r²SCAN+rVV10", "program": "our DFT code", "energy_above_hull_meV_per_atom": 28, "magnetic_order": "none"}, "notes_on_the_results": {"notes": ["The remaining notes are on the crystal's structure and ground state.", "The crystal's relaxation moved far from the starting structure."]}, "run_times": {"this_property": ["Our DFT code, r²SCAN+rVV10 single point with Bader charges (12 atoms, 196 k-points): 12 s on 16 vCPUs (Intel Xeon)."]}}